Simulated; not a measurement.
{"formula": "C14H12N4O5", "space_group": "P-1", "property": "relaxed structure and formation energy", "method": {"name": "r²SCAN+rVV10", "program": "dft", "known_error": "On molecular and organic crystals with hydrogen in our tests, none with a Hubbard U, it put 14 formation energies 0.1 eV per atom below their measured enthalpies, and made volumes 5% too small, on average. Its competing phases and elements may have used any of our builds. Put on one zero, their energies agreed within 0.13 meV per atom in nine of ten, but about one magnetic run in fifty ended in another state."}, "notes": ["The hull is built from a list of measured and predicted phases of these elements, in the same method. Most of those were relaxed by a learned potential and then loosely by DFT, which in a few left the potential's cell as it was.", "The formation energy leaves out zero-point energy, which matters with so much hydrogen, and in our tests those of compounds rich in N–H bonds lay 0.06 to 0.19 eV per atom below their measured enthalpies.", "The cohesive energy is relative to free atoms, and not to free molecules.", "An organic compound can lie far above the hull and still keep, since its bonds change only over high barriers.", "The groups are judged by their atoms' distances, and leave out bonds to metals.", "A label such as C1 counts that element's sites, in the structure's order.", "The formation energy is relative to graphite, H₂ molecules, O₂ molecules and N₂ molecules.", "Our list of phases has no other structure of this formula, so none was compared."], "caution": "Some of these results are doubtful; see the notes after them.", "structure": {"cell": {"a": 6.848, "b": 7.488, "c": 14.153, "alpha": 97.89, "beta": 97.43, "gamma": 108.68}, "sites": [["C", "2i", 0.0023, 0.1792, 0.2621], ["C", "2i", 0.0264, 0.0464, 0.3194], ["C", "2i", 0.0529, 0.1477, 0.7173], ["C", "2i", 0.0941, 0.8842, 0.833], ["C", "2i", 0.1553, 0.2131, 0.8132], ["C", "2i", 0.175, 0.0824, 0.8753], ["C", "2i", 0.3001, 0.7317, 0.1391], ["C", "2i", 0.317, 0.603, 0.1983], ["C", "2i", 0.3578, 0.733, 0.5968], ["C", "2i", 0.3621, 0.0654, 0.1134], ["C", "2i", 0.372, 0.9297, 0.1759], ["C", "2i", 0.4084, 0.6708, 0.2962], ["C", "2i", 0.4606, -0.0039, 0.2755], ["C", "2i", 0.4807, 0.866, 0.3347], ["H", "2i", 0.0359, 0.2494, 0.6725], ["H", "2i", 0.0597, 0.3307, 0.2934], ["H", "2i", 0.1154, 0.7839, 0.8778], ["H", "2i", 0.2169, 0.7719, 0.5887], ["H", "2i", 0.2348, 0.6821, 0.0624], ["H", "2i", 0.2618, 0.4506, 0.1684], ["H", "2i", 0.315, 0.5784, 0.5899], ["H", "2i", 0.3388, 0.2811, 0.9971], ["H", "2i", 0.439, 0.2182, 0.1436], ["H", "2i", 0.4252, 0.5713, 0.3431], ["H", "2i", 0.4469, 0.7809, 0.5407], ["H", "2i", 0.4456, 0.0832, 0.5898], ["O", "2i", 0.1833, -0.0054, 0.4611], ["O", "2i", 0.1931, 0.2847, 0.4529], ["O", "2i", 0.2194, 0.5211, 0.7877], ["O", "2i", 0.3206, 0.4822, 0.9324], ["O", "2i", 0.4822, 0.8132, 0.6917], ["N", "2i", 0.1404, 0.1127, 0.4175], ["N", "2i", 0.2354, 0.4165, 0.8456], ["N", "2i", 0.267, 0.1378, 0.9697], ["N", "2i", 0.2686, 0.0031, 0.0241]], "relaxed_in": "r²SCAN+rVV10", "before_relaxation": {"source": "a measured one from the Crystallography Open Database", "space_group": "P-1", "cell": {"a": 7.032, "b": 7.62, "c": 14.19, "alpha": 98.05, "beta": 97.06, "gamma": 109.47}, "sites": [["C", "2i", 0.0053, 0.181, 0.2588], ["C", "2i", 0.0298, 0.0511, 0.3155], ["C", "2i", 0.0468, 0.1406, 0.7204], ["C", "2i", 0.0919, 0.8833, 0.8357], ["C", "2i", 0.1489, 0.2061, 0.816], ["C", "2i", 0.1724, 0.08, 0.8777], ["C", "2i", 0.3105, 0.7377, 0.1401], ["C", "2i", 0.3286, 0.6118, 0.1995], ["C", "2i", 0.3538, 0.7273, 0.598], ["C", "2i", 0.367, 0.0667, 0.1139], ["C", "2i", 0.3801, 0.933, 0.1767], ["C", "2i", 0.4177, 0.6806, 0.2968], ["C", "2i", 0.4673, 0.0004, 0.2756], ["C", "2i", 0.4876, 0.8737, 0.3351], ["H", "2i", 0.0307, 0.2253, 0.6816], ["H", "2i", 0.0547, 0.3101, 0.2852], ["H", "2i", 0.1056, 0.7962, 0.8734], ["H", "2i", 0.2343, 0.7623, 0.5926], ["H", "2i", 0.2514, 0.6915, 0.0751], ["H", "2i", 0.2814, 0.4823, 0.1745], ["H", "2i", 0.3124, 0.5916, 0.588], ["H", "2i", 0.329, 0.256, 0.9973], ["H", "2i", 0.4276, 0.1967, 0.1373], ["H", "2i", 0.4306, 0.5965, 0.3365], ["H", "2i", 0.4325, 0.7731, 0.55], ["H", "2i", 0.4524, 0.0815, 0.5999], ["O", "2i", 0.1814, 0.0041, 0.4587], ["O", "2i", 0.1917, 0.2893, 0.4493], ["O", "2i", 0.2042, 0.5105, 0.7915], ["O", "2i", 0.3179, 0.476, 0.934], ["O", "2i", 0.4765, 0.8092, 0.6926], ["N", "2i", 0.1409, 0.1192, 0.4145], ["N", "2i", 0.2276, 0.4093, 0.8486], ["N", "2i", 0.2666, 0.1373, 0.9717], ["N", "2i", 0.2709, 0.0026, 0.026]]}}, "values": {"formation_energy_eV_per_atom": -0.082, "energy_above_hull_meV_per_atom": 441, "cohesive_energy_eV_per_atom": 4.92, "band_gap_eV": 1.62, "gap_is_direct": false, "least_direct_gap_eV": 1.64, "density_g_per_cm3": 1.57, "volume_Å3_per_atom": 9.56, "magnetic_order": "none", "covalent_groups_of_non_metals_per_formula_unit": {"C14H12N4O5": 1}, "dimensions_of_bonding": 0, "is_polar": false, "nearest_neighbours_Å": {"H–N": 1.02, "C–H": 1.08, "O–N": 1.23, "C–N": 1.29, "C–O": 1.35, "C–C": 1.37}, "neighbours": {"C1, C3, C4, C7, C8, C12 and C14": "1 H at 1.08 to 1.09 Å and 2 C at 1.37 to 1.42 Å (C–C–C 119 to 122°)", "C2, C5 and C6": "2 C at 1.37 to 1.43 Å and 1 N at 1.35 to 1.44 Å", "C9": "3 H at 1.09 Å and 1 O at 1.43 Å", "C10": "1 H at 1.09 Å, 1 N at 1.29 Å and 1 C at 1.45 Å (N–C–C 120°)", "C11": "3 C (1 at 1.40, 1 at 1.41 and 1 at 1.45 Å)", "C13": "1 O at 1.35 Å and 2 C at 1.40 and 1.41 Å", "H1, H2, H3, H4, H5, H6, H7, H9, H10, H11 and H12": "1 C at 1.08 to 1.09 Å", "H8": "1 N at 1.02 Å, facing 1 O at 1.90 Å (N–H···O 126°)", "O1, O2, O3 and O4": "1 N at 1.23 to 1.25 Å", "O5": "2 C at 1.35 and 1.43 Å (119° apart)", "N1 and N2": "2 O at 1.23 to 1.25 Å (122 to 124° apart) and 1 C at 1.43 to 1.44 Å", "N3": "1 H at 1.02 Å, 1 C at 1.35 Å and 1 N at 1.35 Å (C–N–N 119°)", "N4": "1 C at 1.29 Å and 1 N at 1.35 Å (C–N–N 116°)"}, "lowest_mixture_of_other_formulas": [{"formula": "NH4CH2O2N", "space_group": "Ibam", "share_of_atoms": 0.432, "formation_energy_eV_per_atom": -0.731, "structure_is_from": "the Materials Project"}, {"formula": "C", "share_of_atoms": 0.339}, {"formula": "NH4HCO3", "space_group": "Pccn", "share_of_atoms": 0.214, "formation_energy_eV_per_atom": -0.965, "structure_is_from": "the Materials Project"}, {"formula": "N2", "space_group": "P4_2/mnm", "share_of_atoms": 0.014, "formation_energy_eV_per_atom": -0.047, "structure_is_from": "the Materials Project"}], "energy_above_that_mixture_meV_per_atom": 441}, "measured": ["Measured at 100 K: a = 7.032 Å, b = 7.620 Å, c = 14.190 Å, α = 98.05°, β = 97.06° and γ = 109.47° (Fun et al., Acta Crystallographica E, 2009; COD 2220883). The relaxed volume is 4.1% smaller. In the measured cell, the relaxed fractional coordinates put every atom but H within 0.14 Å of its measured place, and every H within 0.24 Å. A measured place of H is often rough, above all where it was found with X-rays, which hardly see H and put it too near the atom that it is bonded to."], "notes_on_the_results": {"notes": ["DFT reaches this structure both by itself and after a learned potential has taken the relaxation's first steps. No distortion of lower symmetry was looked for, except any that an order of spins or orbitals brings, so the crystal may be unstable against one.", "The strongest bonds, judged by their lengths, form separate C₁₄H₁₂O₅N₄ groups, and the shortest contact between those is H–O at 2.25 Å. Between atoms other than H it is O–O at 2.83 Å.", "No moments survive from a start with parallel spins.", "The band gap is indirect, from the zone-boundary point k = (−0.5, 0.5, 0.5) to the zone-boundary point k = (0.5, 0, −0.5). The least direct gap lies at the zone-boundary point k = (0.5, 0, −0.5). Here k is in the reciprocal axes of the conventional cell.", "In our tests on crystals of molecules, so narrow a gap in r²SCAN+rVV10 was typically 25 to 40% narrower than HSE06's, which may itself be too narrow."]}, "run_times": {"relaxation_and_ground_state": ["The learned potential PET-MAD, first guess at the structure, which DFT may not use (70 atoms): 94 s on 4 vCPUs (AMD EPYC).", "r²SCAN+rVV10 single point, 2 runs (70 atoms, 18 k-points, spin-polarised): 34 to 50 s each on 16 vCPUs (Intel Xeon).", "r²SCAN+rVV10 relaxation, 4 runs (70 atoms): from 14 s (18 k-points, 2 steps) to 97 s (18 k-points, 15 steps) on 16 vCPUs (Intel Xeon), summing to 3.4 min.", "r²SCAN+rVV10 single point with band energies, 2 runs (70 atoms, 18 k-points): 35 s (bands at 59 k-points) and 56 s (bands at 95 k-points) on 16 vCPUs (Intel Xeon).", "Together these used 1.8 vCPU-hours."]}}